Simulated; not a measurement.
{"formula": "CsK3Na2Sb2", "space_group": "P3m1", "property": "refractive index and optical absorption", "method": {"name": "r²SCAN+rVV10 by independent particles, moved to HSE06's gap, without excitons, local fields, phonons or spin–orbit coupling", "program": "dft", "known_error": "In our tests on 54 crystals with direct gaps over 1.2 eV, it missed the refractive index measured below the gap by 3% on average, while Abbe numbers were about a quarter too high, and absorption near the edge was often only half the measured."}, "notes": ["If p, d or f levels of Sb form a band edge, spin–orbit coupling mixes them, which can brighten a weak or forbidden transition, though not one that parity forbids, and can shrink the spread between polarisations.", "The remaining notes are on the crystal's structure and ground state.", "Without spin–orbit coupling, a narrow gap in r²SCAN+rVV10 of a compound of Sb, Te, Hg or Tl can be too wide as well as too narrow.", "With spin–orbit coupling a gap in r²SCAN+rVV10 is usually too narrow, so it needn't be nearer the real one than the gap without."], "caution": "Some of these results are doubtful; see the notes after them.", "structure": {"cell": {"a": 5.624, "c": 11.394}, "sites": [["Cs", "1a", 0, 0, 0], ["K", "1a", 0, 0, 0.3316], ["K", "1b", "1/3", "2/3", 0.4974], ["K", "1b", "1/3", "2/3", 0.8169], ["Na", "1c", "2/3", "1/3", 0.1867], ["Na", "1c", "2/3", "1/3", 0.6515], ["Sb", "1a", 0, 0, 0.6549], ["Sb", "1b", "1/3", "2/3", 0.1791]], "relaxed_in": "r²SCAN+rVV10", "starting_structure": "a calculated one from the Open Quantum Materials Database"}, "values": {"refractive_index_at_long_wavelengths": 2.56, "electronic_permittivity": 6.53, "refractive_index_at_589_nm": 3.5, "refractive_index_at_589_nm_by_polarisation": {"across c": 3.61, "along c": 3.28}, "birefringence_at_long_wavelengths": 0.055, "birefringence_at_589_nm": 0.335, "abbe_number": null, "onset_of_direct_absorption_at_1_per_μm_eV": 1.17, "onset_above_band_gap_eV": 0.21, "onset_of_direct_absorption_at_10_per_μm_eV": 2.01, "direct_absorption_at_589_nm_per_μm": 15, "efficiency_of_an_ideal_solar_cell_0.5_μm_thick_by_direct_absorption_percent": 25.3}, "ground_state": {"method": "r²SCAN+rVV10", "program": "dft", "energy_above_hull_meV_per_atom": 25, "magnetic_order": "none"}, "notes_on_the_results": {"notes": ["Every transition is moved up by 0.17 eV, which makes the least direct gap 0.96 eV, as in HSE06. That is also its band gap.", "The transition across r²SCAN+rVV10's least direct gap, at Γ, is forbidden or nearly so: its Kane energy 2|p|²/m is under 0.01 eV. The first transition at that point whose mean Kane energy is 1 eV or more lies 0.17 eV higher.", "Some polarisation reaches 1 per μm at 1.15 eV, and at 1.39 eV all of them do, a spread of 0.24 eV. By axis, it is first reached at 1.15 eV across c and 1.39 eV along c.", "Up to 8 eV, the mean ε₂, smoothed by 0.1 eV, has 5 peaks, of which the lowest in energy and the most prominent are 8.3 at 2.5 eV, 9.4 at 3.3 eV, 7.7 at 3.8 eV and 8.0 at 4.2 eV.", "Light of 589 nm lies above the direct gap, so the index there is the real part of a complex one, which we haven't tested and which can change fast with the wavelength. The mean index doesn't rise from 656 nm to 486, where it is 3.12 and 2.81, so it has no Abbe number.", "Sunlight (AM1.5G) offers 50.2 mA/cm² above the band gap of 0.96 eV, of which a film 500 nm thick on a mirror, with no reflection at its front, absorbs 41.0. With only the radiative loss of a perfect absorber with that gap, a film's efficiency would be 25.3%.", "Spin–orbit coupling, which is left out, narrows the least direct gap by 0.17 eV, and may move the onsets by as much.", "The onsets share the error of HSE06's gap. In our tests on 27 semiconductors to which it gave under 1 eV, HSE06 missed the measured gap by 0.2 eV on average."]}, "run_times": {"this_property": ["HSE06 single point with band energies (8 atoms, 75 k-points, bands at 5 k-points): 81 s on 16 vCPUs (Intel Xeon).", "r²SCAN+rVV10 single point with independent-particle optics (8 atoms, 144 k-points, 95 bands, k·p interpolation between the k-points): 81 s on 4 vCPUs (Intel Xeon).", "r²SCAN+rVV10 single point with independent-particle optics (8 atoms, 144 k-points, 1 k-point for the optics, 15 empty bands): 55 s on 4 vCPUs (Intel Xeon).", "Together these used 31 vCPU-minutes."]}}